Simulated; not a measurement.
{"property": "adsorption energy", "adsorbate": "HCOOH", "adsorbate_name": "formic acid", "adsorbate_formula": "CH2O2", "surface": "bare monoclinic ZrO₂(-111)", "series": ["Adsorption of the carboxylic acids, RCOOH, on bare monoclinic ZrO₂(-111), changing the group R", "Adsorption of HCOOH on bare oxides, changing the oxide", "Adsorption of HCOOH on monoclinic ZrO₂(-111), changing how the surface is ended"], "definition": "The energy of the slab with one adsorbate, less those of the relaxed clean slab and the free adsorbate, so that a negative one means binding. It has no zero-point, thermal or spin–orbit term.", "method": "Plane-wave PAW DFT, with a dipole correction and Gaussian smearing of 0.01 eV, extrapolated to none. r²SCAN+rVV10 relaxed the slabs at a cutoff of 570 eV with the Γ point. rev-vdW-DF2, RPBE-D3, HSE06-D3 and ωB97M-V are self-consistent single points on those structures, at 510 eV (570 for ωB97M-V). D3 is the dftd3 library's, with zero damping for RPBE and Becke–Johnson damping for HSE06. The free adsorbate is in a box, at Γ. The DFT code's cutoffs are the middle of a smooth edge, and its single points have its search for lower electronic states. The slab's runs have no spin, and that with the adsorbate was tested for a magnetic state.", "slab": "The slab was cut from the bulk crystal, with 3 trilayers, of which the lowest is held. Its back is bare and relaxed. Its cell has 72 O and 36 Zr, and one adsorbate on one side, which is 0.75 per nm².", "search": "The learned potential PET-MAD with D3 proposed poses from 80 starts and 48 further moves, and a second search proposed other sites for a product. DFT took a few steps in 12 trials, and went on to relax 5. The search was for the whole molecule, and didn't look for its reactions, whose products may lie much lower. Starts were put in contact, so a barrier may lie between the gas and a structure here.", "known_errors": "Against 25 measured energies of small molecules on bare MgO, TiO₂ and ZnO, r²SCAN+rVV10 passed our check. It missed them by 0.12 eV on average (20% of their mean), always binding too strongly, and changes between like cases by 0.08 eV (23%). The other methods' errors in the energies were 9% in rev-vdW-DF2, 17% in RPBE-D3, 24% in HSE06-D3 and 19% in ωB97M-V. In 76 adsorptions of molecules on silicon and, less often, its oxide and nitride, mostly weak ones, the mean differences from our values corrected to CCSD(T) were 8% (0.05 eV) for r²SCAN+rVV10, 10% for rev-vdW-DF2, 12% for ωB97M-V, 15% for RPBE-D3 and 17% for HSE06-D3. In 70 random cases, two searches that were at least as thorough as this one differed by over 0.05 eV in five (by up to 1.2 eV, or about 50%), and in a sixth only one of them found a minimum with the molecule whole. So a lower structure is missed in a few per cent or more. In 25 cases, 1.3 to 2 times the area moved the energy by 0.02 eV on average (1%), and 0.19 at most. In 27 cases on nine crystalline faces, a slab half as thick again moved it by 0.01 eV on average (1%) and 0.08 at most, but on rutile TiO₂(110) the thickness moved it by up to 0.3 eV (12%).", "adsorption_energy_eV": {"r²SCAN+rVV10": -1.54, "rev-vdW-DF2": -1.22, "RPBE-D3": -0.85, "HSE06-D3": -1.61, "ωB97M-V": -1.59}, "agreement": "The 5 functionals agree on the sign. They span 0.76 eV, or 49% of r²SCAN+rVV10's value.", "lower_product_from_another_start": {"about": "So in r²SCAN+rVV10 the whole adsorbate is at best metastable. The barrier to this wasn't calculated and may be high, and other products may lie lower.", "binding": "It is split into CHO2 (bonded to the surface's Zr) and H (bonded to the surface's O). Within the adsorbate 1 O–H bond opened.", "energy_from_the_same_zero_eV": {"r²SCAN+rVV10": -2.74, "rev-vdW-DF2": -2.41, "RPBE-D3": -2.11, "HSE06-D3": -2.68, "ωB97M-V": -2.84}}, "log10_of_the_desorption_rate_per_s": {"about": "Only an estimate, which takes the binding energy for the barrier. Its prefactor of 1e16 per second is assumed, and could be off by two or three powers of ten. Each 0.1 eV of error in the energy is about another, and r²SCAN+rVV10 mostly binds too strongly, so the true rate is probably higher, and may lie outside the range. A reaction may come first.", "150 °C": {"r²SCAN+rVV10": -2, "range_over_the_functionals": [-3, 6]}, "300 °C": {"r²SCAN+rVV10": 2, "range_over_the_functionals": [2, 9]}}, "in_r²SCAN+rVV10": {"geometry": {"about": "A bond here is a distance within 0.4 Å of the sum of two covalent radii, or 0.3 Å with H.", "binding": "2 of its O are each bonded to 1 Zr of the surface; its C is bonded to 1 O of the surface.", "bonds_to_the_surface": {"adsorbate O (which had bonds to 1 C) to surface Zr (which had bonds to 6 O)": {"ang": [2.09], "bond_index_ICOBI": [0.62]}, "adsorbate O (which had bonds to 1 C and 1 H) to surface Zr (which had bonds to 6 O)": {"ang": [2.29], "bond_index_ICOBI": [0.33]}, "adsorbate C (which had bonds to 1 H and 2 O) to surface O (which had bonds to 3 Zr)": {"ang": [1.41], "bond_index_ICOBI": [0.93]}}, "height_of_its_lowest_O_over_the_outermost_O_ang": 0.76, "its_most_changed_bonds_free_and_adsorbed_ang": {"C–O": [[1.343, 1.483], [1.197, 1.331]], "O–H": [[0.97, 0.967]], "C–H": [[1.098, 1.096]]}, "largest_move_in_the_slab_but_for_H_ang": {"O": 0.36}, "shortest_distance_to_its_periodic_images_ang": 9.74}, "parts_of_the_energy_eV": {"straining_the_slab": 1.17, "straining_the_adsorbate": 2.34, "joining_the_two_in_those_shapes": -5.05}, "rVV10's_term_within_the_whole_eV": -0.27, "bader_charges_e": {"net_on_the_adsorbate's_atoms": -0.14, "at_its_closest_bonds_before_and_after": {"adsorbate O (which had bonds to 1 C)": [-1.21, -1.26], "adsorbate O (which had bonds to 1 C and 1 H)": [-1.15, -1.14], "surface Zr (which had bonds to 6 O)": [2.65, 2.68], "adsorbate C (which had bonds to 1 H and 2 O)": [1.7, 1.6]}}, "dipole_of_the_free_adsorbate_debye": 1.55, "shift_of_the_vacuum_level_on_adsorption_eV": -0.11, "vibrations": {"about": "Harmonic and unscaled. The slab is fixed but for atoms bonded to the adsorbate (unless 6.5 or more times as heavy as their partner), so some modes are partly the slab's. The zero-point change is with all of it fixed. The adsorbed list has only modes with over 12% of their kinetic energy on the adsorbate. Modes against the surface are rough, and those under 100 cm⁻¹ aren't listed.", "free_per_cm": [3706, 3030, 1809, 1400, 1300, 1117, 1044, 693, 631], "adsorbed_per_cm": [3746, 3011, 1372, 1316, 1245, 1136, 969, 846, 747, 622, 580, 486, 395, 328, 216, 177, 174, 148, 117], "change_of_zero_point_energy_on_adsorption_eV": 0.09}, "other_relaxed_structures": [{"binding": "2 of its O are each bonded to 1 Zr of the surface; its C is bonded to 1 O of the surface.", "closest_bonds": ["adsorbate O (which had bonds to 1 C) to surface Zr (which had bonds to 6 O), 2.11 Å", "adsorbate O (which had bonds to 1 C and 1 H) to surface Zr (which had bonds to 6 O), 2.34 Å"], "energy_from_the_same_zero_eV": -1.51}, {"binding": "1 of its O is bonded to 1 Zr of the surface; its C is bonded to 1 O of the surface. It donates 1 hydrogen bond. Within the slab 1 Zr–O bond opened.", "closest_bonds": ["adsorbate O (which had bonds to 1 C) to surface Zr (which had bonds to 6 O), 1.99 Å", "adsorbate C (which had bonds to 1 H and 2 O) to surface O (which had bonds to 3 Zr), 1.47 Å"], "energy_from_the_same_zero_eV": -1.36}, {"binding": "1 of its O is bonded to 2 Zr of the surface; 1 of its O is bonded to 1 Zr of the surface; its C is bonded to 1 O of the surface.", "closest_bonds": ["adsorbate O (which had bonds to 1 C) to surface Zr (which had bonds to 6 O), 2.31 Å", "adsorbate O (which had bonds to 1 C and 1 H) to surface Zr (which had bonds to 6 O), 2.33 Å"], "energy_from_the_same_zero_eV": -1.33}], "structure": {"about": "In Å, from the slab's nearest atom, with z along the outward normal.", "cell_ang": [[11.97, 0.0, 0.0], [-4.981, 11.115, 0.0], [0.0, 0.0, 26.0]], "adsorbate": ["O 0.08 1.72 1.48", "C -0.58 0.42 1.22", "O -1.89 0.63 1.07", "H -0.62 2.33 1.74", "H -0.31 -0.24 2.05"], "nearest_atoms_of_the_slab": ["O 0.00 0.00 0.00", "Zr -2.18 0.59 -1.00", "Zr 1.10 2.18 -0.52", "O -0.11 4.06 -0.14", "O 2.65 1.26 0.31", "O -4.10 0.04 -0.83", "O -3.30 2.41 -0.96", "O -0.84 2.08 -1.71", "O -1.59 -1.38 -1.59", "Zr 0.46 -2.01 -0.86", "Zr -1.99 4.04 -1.13", "O -3.76 -2.46 0.30", "O 2.33 3.80 -0.66", "O -3.09 4.84 0.31"]}}, "orbital_levels_from_the_vacuum_eV": {"about": "A thin slab's edges differ from a thick crystal's, and may be those of either face. An empty level within 1.2 eV of the vacuum is left out.", "r²SCAN+rVV10": {"clean_slab_over_the_whole_zone": {"highest_filled": -6.85, "lowest_empty": -2.74}, "free_adsorbate": {"highest_filled": -7.23}, "with_the_adsorbate_on_the_mesh": {"highest_filled": -6.77, "lowest_empty": -2.62, "shares_of_those_on_the_adsorbate": [0.0, 0.0]}}, "HSE06": {"clean_slab_over_the_whole_zone": {"highest_filled": -7.54, "lowest_empty": -2.34}, "free_adsorbate": {"highest_filled": -8.21}, "with_the_adsorbate_on_the_mesh": {"highest_filled": -7.47, "lowest_empty": -2.23, "shares_of_those_on_the_adsorbate": [0.0, 0.0]}}}, "runs_below": "They are those on the slab with its adsorbate, and any that ran out of memory. The references' had like inputs, and are left out with their warnings. The first steps were stopped after six on purpose, which the DFT code can call a failure.", "run_times": ["search for poses with the learned potential PET-MAD-S 1.6.0 and D3 (113 atoms): 1,248 s on 16 vCPUs (AMD EPYC).", "r²SCAN+rVV10 first steps from several poses in the DFT code, 4 runs (113 atoms): 170 to 356 s each on 8 vCPUs (AMD EPYC).", "r²SCAN+rVV10 relaxation, 2 runs (113 atoms): 86 to 195 s each on 8 vCPUs (AMD EPYC).", "relaxations with a learned potential, and not DFT (113 atoms): 16 s on one shared H100.", "r²SCAN+rVV10 forces at displaced structures, for vibrations, in the DFT code (113 atoms): 1,511 s on 8 vCPUs (AMD EPYC).", "r²SCAN+rVV10 single point, 5 runs (113 atoms): 204 to 338 s each on 8 vCPUs (AMD EPYC).", "rev-vdW-DF2 and RPBE single points, 2 runs (113 atoms): 55 to 59 s each on 8 vCPUs (AMD EPYC).", "HSE06 single point, 2 runs (113 atoms): 15 to 18 s each on one H200.", "ωB97M-V single point, 2 runs (113 atoms): 30 to 34 s each on one H200."]}